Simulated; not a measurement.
{"formula": "Ce2(CN2)N2", "space_group": "P-3m1", "property": "band gap", "method": {"name": "HSE06, without phonons or spin–orbit coupling, but for the values that name the coupling", "program": "dft", "known_error": "In our three tests on gaps that end in an empty f level, HSE06 without spin–orbit coupling lay 0 to 1.1 eV above the measured optical gap."}, "structure": {"cell": {"a": 3.84, "c": 8.283}, "sites": [["Ce", "2d", "1/3", "2/3", 0.3258], ["C", "1a", 0, 0, 0], ["N", "2c", 0, 0, 0.1482], ["N", "2d", "1/3", "2/3", 0.6024]], "relaxed_in": "r²SCAN", "starting_structure": "a calculated one, made by putting other elements into a structure from the Materials Project or the Crystallography Open Database and relaxing it with the learned potential PET-OMat"}, "values": {"band_gap_eV": 2.2, "gap_type": "indirect", "valence_top_at": "K", "conduction_bottom_at": "L", "least_direct_gap_eV": 2.24, "least_direct_gap_at": "K", "band_gap_with_spin_orbit_eV": 2.13}, "ground_state": {"method": "r²SCAN", "program": "dft", "energy_above_hull_meV_per_atom": 0, "band_gap_eV": 1.22, "magnetic_order": "none"}, "notes_on_the_results": {"notes": ["The gap with spin–orbit coupling is HSE06's, less the 0.07 eV that the coupling takes from the gap in r²SCAN on this structure."]}, "run_times": {"this_property": ["HSE06 single point with band energies (7 atoms, 196 k-points, bands at 5 k-points): 87 s on 16 vCPUs (AMD EPYC).", "r²SCAN+SOC single point with band energies (7 atoms, 108 k-points, with a search for the band edges over many further k-points): 5 s on 16 vCPUs (AMD EPYC).", "Together these used 25 vCPU-minutes.", "Of these, the runs added for a study of the band edges with spin–orbit coupling (methods run: r²SCAN+SOC) used 80 vCPU-seconds.", "A calculation may also rest on runs that weren't added for it."]}}